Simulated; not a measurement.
{"formula": "LiSeBr4", "space_group": "P-1", "property": "effective masses", "method": {"name": "r²SCAN+rVV10 without spin–orbit coupling or phonons, as the bare bands' conductivity masses, averaged over each edge's carriers at 300 K", "program": "The DFT code and BoltzTraP2 26.3.1", "known_error": "We have no test on magnets, whose masses depend strongly on the functional."}, "notes": ["A carrier's mass is the harmonic mean over directions.", "The distance to the next band is the least at one k-point, among the states within 0.1 eV of the edge.", "The moments are held in their order, which a real crystal may have lost at 300 K. Another order, even of nearly the same energy, can halve or double a heavy mass.", "The remaining notes are on the crystal's structure and ground state.", "r²SCAN+rVV10 can choose the wrong magnetic order, or give one to a crystal that really has none."], "caution": "Some of these results are doubtful; see the notes after them.", "structure": {"cell": {"a": 4.132, "b": 6.536, "c": 6.345, "alpha": 99.73, "beta": 101.35, "gamma": 94.38}, "sites": [["Li", "1a", 0, 0, 0], ["Se", "1e", 0.5, 0.5, 0], ["Br", "2i", 0.1633, 0.3738, 0.2541], ["Br", "2i", 0.4055, 0.1328, 0.7587]], "relaxed_in": "r²SCAN+rVV10", "starting_structure": "a calculated one from the Alexandria database"}, "values": {"electron_mass_mₑ": 0.53, "electron_masses_by_direction_mₑ": {"at 14° from a": 0.2, "at 14° from the normal to the ac plane": 2.4, "at 8° from the normal to the ab plane": 5.1}, "electron_mass_within_layers_mₑ": 0.37, "electron_density_of_states_mass_mₑ": 1.9, "effective_density_of_conduction_states_at_300_K_per_cm3": 6.4e+19, "distance_to_the_next_conduction_band_of_its_spin_eV": 1.74, "hole_mass_mₑ": 0.47, "hole_masses_by_direction_mₑ": {"at 6° from the normal to the bc plane": 0.18, "at 7° from [01−1]": 1.7, "at 10° from [011]": 2.8}, "hole_mass_within_layers_mₑ": 0.34, "hole_density_of_states_mass_mₑ": 0.88, "effective_density_of_valence_states_at_300_K_per_cm3": 2.1e+19, "distance_to_the_next_valence_band_of_its_spin_eV": 0.97}, "ground_state": {"method": "r²SCAN+rVV10", "program": "dft", "energy_above_hull_meV_per_atom": 55, "magnetic_order": "antiferromagnetic"}, "notes_on_the_results": {"notes": ["The gap of these bands, 0.17 eV, is well under HSE06's, 0.88, so a light band's mass is probably too light.", "The magnetic cell is twice as large as the crystal's primitive cell. That folds the bands, so the next band can be the same one, brought from another wavevector.", "The remaining notes are on the crystal's structure and ground state.", "In r²SCAN+rVV10, a gap as narrow as this crystal's is often half the real one, or less."]}, "run_times": {"this_property": ["r²SCAN+rVV10 single point with band energies, 5 runs (12 atoms, 288 k-points, spin-polarised): from 34 s (bands at 88 k-points) to 71 s (bands at 320 k-points) on 16 vCPUs, summing to 4.5 min.", "BoltzTraP2, band interpolation and Boltzmann transport (12 atoms, 4 bands, 603 irreducible k-points): 6 s on 4 vCPUs (AMD EPYC).", "Together these used 73 vCPU-minutes."]}}